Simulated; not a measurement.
{"subject": "Segregation of Zn in place of Al to the Σ3 (111)[1-10] symmetric tilt boundary of RuAl (CsCl type)", "series": ["Guests in place of Al at the Σ3 (111)[1-10] symmetric tilt boundary of RuAl (CsCl type), in which the guest changes", "Zn in place of Al at the grain boundaries of RuAl (CsCl type), in which the boundary changes"], "method": "Plane-wave PAW r²SCAN in our DFT code, at a cutoff of 450 eV, with no spin–orbit coupling, zero-point energy or entropy. The periodic cell has 112 sites and one guest for every 0.62 nm² of the boundary, 8.4 Å from its images. Its size is fixed, and its second boundary, whose atoms are held, is 12.5 Å away. The learned potential PET-MAD proposed forms at the boundary from 20 starts. r²SCAN relaxed 2 of those forms, mostly the likeliest to be lowest. The perfect crystal, in a cell of 128 sites, was searched likewise. Throughout, the perfect crystal included, the guest replaces one Al atom. It may prefer another sort of site, which isn't compared here. A guest beside a vacancy wasn't tried, and a large one may lie lower there. Relaxations ran to 0.015 eV/Å, looser than the program's default, on 6 k-points with a Gaussian smearing of 0.25 eV. Each energy is a single point on 39 k-points, at a smearing of 0.15 eV, with a search for lower electronic states, extrapolated to no smearing. In those the program solves a few k-points and interpolates to the rest, which isn't its default, and the search's trials take a coarser mesh. The other cells' meshes are about as dense. The other methods are such single points on r²SCAN's lowest structures, scaled to their own volume of RuAl: PBEsol (360 eV, lengths × 0.9975) and RPBE (360 eV, lengths × 1.0131). Neighbours are an element's atoms up to 1.25 times as far as its nearest. A segregation energy is a form's energy less that of the guest's lowest form in the perfect crystal, so a negative one means that the boundary binds it. Whether the guest would dissolve or precipitate isn't tested.", "known_errors": "In our tests on 6 cases in conducting compounds, twice the area moved the lowest segregation energy by 0.03 eV on average (3% of the mean size, and at most 0.05 eV), and the change in the work of separation by 0.02 eV on average (2% of the mean size, and at most 0.03 eV). Harder searches on other potentials found a form over 0.05 eV lower, in the bulk or at the boundary, in 1 of 20 random cases, and on the faces in 1 of 20. The wider cells were of NiAl, RuAl and TiN, the searches were in those, ZrN and TaN, and neither had a silicide or an antisite.", "lab_check": "Too few measurements could be compared to pass or fail our segregation energies in conducting compounds. Against the only one, a loosely measured free energy in NiAl, r²SCAN bound the guest too strongly, by 438% of the measured size.", "clean_boundary": {"method": "r²SCAN", "crystal": "CsCl type", "sigma": 3, "disorientation_deg": 60.0, "energy_J_m2": 1.557, "excess_volume_A": 0.43, "work_of_separation_J_m2": 4.41, "roomiest_hole_radius_A": 2.08, "roomiest_hole_radius_in_the_bulk_A": 1.67, "repeat_in_coincidence_cells": 1, "found_by": "A search of 1,140 trials on interatomic potentials, ranked by the learned PET-MAD, varied the grains' slide, the boundary's number of atoms and its repeat, at the crystal's composition. r²SCAN relaxed the lowest candidates, and this is the lowest of those that ended soundly, or the simplest that ties with it."}, "in_the_perfect_crystal": [{"form": "in place of Al", "r²SCAN": {"site_without_the_guest": {"neighbours": "8 Ru at a mean 2.58 Å and 6 Al at a mean 2.98 Å", "Voronoi_volume_A3": 13.3}, "guest_to_neighbours_A": {"Ru": [2.58, 2.58, 2.58, 2.58, 2.58, 2.58, 2.58, 2.58], "Al": [2.99, 2.99, 2.99, 2.99, 2.99, 2.99]}, "guest_Voronoi_volume_A3": 13.3, "largest_move_of_the_host_A": 0.01, "guest_Bader_charge_e": 0.3}}], "at_the_boundary": [{"form": "in place of Al, on the plane (the roomiest site)", "such_places_per_nm2": 6.49, "r²SCAN": {"site_without_the_guest": {"neighbours": "8 Ru at a mean 2.68 Å and 6 Al at a mean 3.12 Å", "Voronoi_volume_A3": 15.8}, "guest_to_neighbours_A": {"Ru": [2.63, 2.63, 2.7, 2.7, 2.7, 2.7, 2.7, 2.7], "Al": [3.12, 3.12, 3.12, 3.12, 3.12, 3.12]}, "guest_Voronoi_volume_A3": 15.9, "largest_move_of_the_host_A": 0.02, "guest_Bader_charge_e": 0.35, "segregation_energy_eV": -0.7}}, {"form": "in place of Al, 2.0 Å from the plane (the tightest site)", "such_places_per_nm2": 12.98, "r²SCAN": {"site_without_the_guest": {"neighbours": "7 Ru at a mean 2.54 Å and 6 Al at a mean 3.08 Å", "Voronoi_volume_A3": 14.4}, "guest_to_neighbours_A": {"Ru": [2.54, 2.54, 2.54, 2.54, 2.54, 2.54, 2.63], "Al": [3.07, 3.07, 3.07, 3.09, 3.09, 3.1, 3.8]}, "guest_Voronoi_volume_A3": 14.5, "largest_move_of_the_host_A": 0.01, "guest_Bader_charge_e": 0.29, "segregation_energy_eV": -0.41}}], "lowest_form": {"segregation_energy_eV": {"r²SCAN": -0.7, "PBEsol": -0.59, "RPBE": -0.64}, "agreement": "The methods agree on the sign. In r²SCAN, PBEsol and RPBE the boundary binds the guest. They span 0.11 eV, or 16% of the largest.", "second_code": "On the same structures and the relaxations' k-points, VASP's r²SCAN differs from our DFT code's by -0.005 eV, or 0.7% of the value."}, "cohesion": {"method": "The cell is parted at a weak cut, though not the weakest, by 13 Å of vacuum, with a dipole correction, and relaxed. The change in the work of separation is the guest's energy on the faces less that in its lowest form at the boundary (Rice and Wang's measure), so a positive one strengthens it and a negative one embrittles it. This is ideal brittle parting, with no plasticity, and it matters only as far as the guest gathers there. r²SCAN relaxed 3 of the potential's forms on the faces.", "lab_check": "Too few measurements could be compared to pass or fail our changes to cohesion in conducting compounds. r²SCAN had the right sign for 0 of 2 guests that mechanical tests find to strengthen NiAl's boundaries, or for 2 of 2 with the guest left where the cut finds it. No other compound was checked.", "doubts": ["Some of these results are doubtful; see the notes after them."], "with_the_guest_in_its_lowest_form_on_or_just_under_either_face": {"form": "in place of Al, in the outermost plane of a face that ends in Al", "r²SCAN": {"site_without_the_guest": {"neighbours": "4 Ru at a mean 2.50 Å and 3 Al at a mean 2.90 Å"}, "guest_to_neighbours_A": {"Ru": [2.55, 2.56, 2.57, 2.57], "Al": [3.0, 3.0, 3.0]}, "largest_move_of_the_host_A": 0.17, "guest_Bader_charge_e": 0.18, "change_in_work_function_eV": -0.03, "segregation_energy_eV": -0.96}, "change_in_work_of_separation_eV_per_guest": {"r²SCAN": -0.26, "PBEsol": -0.27, "RPBE": -0.38}, "at_this_coverage": {"r²SCAN": {"J_m2": -0.07, "percent_of_the_clean_work": -1.5}}, "agreement": "The methods agree on the sign. In r²SCAN, PBEsol and RPBE it lowers the work of this parting, which may not be the easiest. They span 0.12 eV, or 32% of the largest."}, "with_the_guest_left_where_that_cut_finds_it": "the same form", "notes_on_the_results": {"doubts": ["In r²SCAN, PBEsol and RPBE, on the faces, the cell without the guest is magnetic, and the guest can change its moments.", "So its faces are metastable, and the value of a guest that disturbs them is unsure by up to about 0.8 eV."]}}, "structure": {"about": "The lowest form at the boundary, relaxed in r²SCAN, in Å, from the guest outwards. The boundary is normal to z.", "cell": [[8.437, 0.0, 0.0], [4.219, 7.307, 0.0], [0.0, 0.0, 24.968]], "atoms": "Zn 0.00 0.00 0.00; Ru 0.00 0.00 2.63; Ru 0.00 0.00 -2.63; Ru 2.11 1.22 1.16; Ru -2.11 1.22 -1.16; Ru -2.11 1.22 1.16; Ru 2.11 1.22 -1.16; Ru 0.00 -2.44 -1.16; Ru 0.00 -2.44 1.16; Al 2.11 -1.22 1.96; Al -2.11 -1.22 -1.96; Al 0.00 2.43 1.96; Al 0.00 2.43 -1.96; Al 2.11 -1.22 -1.96; Al -2.11 -1.22 1.96; Al 4.22 0.01 0.00; Al 2.12 3.65 0.00; Al 0.00 -2.43 -3.75; Al 0.00 -2.43 3.75; Al 2.11 1.22 3.75; Al -2.11 1.22 3.75; Al -2.11 1.22 -3.75; Al 2.11 1.22 -3.75; Ru 4.22 0.00 2.61; Ru -2.11 -3.65 -2.61; Ru 2.11 -3.65 -2.61; Ru 2.11 3.65 2.61; Ru 4.22 0.00 -2.61; Ru -4.22 -2.44 -1.16; Ru -4.22 -2.44 1.16; Ru 2.11 -1.22 4.49; Ru -2.11 -1.22 -4.49; Ru 2.11 -1.22 -4.49; Ru -2.11 -1.22 4.49; Ru 0.00 2.44 4.49; Ru 0.00 2.44 -4.49; Al 4.22 2.43 1.94; Al 4.22 2.44 -1.94; Al 0.00 0.00 5.36; Al 0.00 0.00 -5.36; Al -4.22 -2.43 -3.75; Al -4.22 -2.43 3.75; Ru 4.22 2.44 4.49; Ru 4.22 2.44 -4.49; Ru 2.11 1.22 6.24; Ru -2.11 1.22 6.24; Ru -2.11 1.22 -6.24; Ru 2.11 1.22 -6.24; Ru 0.00 -2.44 6.24; Ru 0.00 -2.44 -6.24; Al 2.11 -3.65 5.36; Al 4.22 0.00 5.36; Al -2.11 -3.65 -5.36; Al 2.11 -3.65 -5.36; Al 2.11 3.65 5.36; Al 4.22 0.00 -5.36; Al 6.32 3.65 0.00; Al 0.00 2.43 7.12; Al 0.00 2.43 -7.12; Al 2.11 -1.22 7.12; Al -2.11 -1.22 7.12; Al -2.11 -1.22 -7.12; Al 2.11 -1.22 -7.12; Ru 6.33 3.65 2.61; Ru -4.22 -2.44 -6.24; Ru -4.22 -2.44 6.24; Ru 0.00 0.00 7.99; Ru 0.00 0.00 -7.99; Al 4.22 2.43 7.12; Al 4.22 2.43 -7.12; Ru 2.11 3.65 7.99; Ru -2.11 3.65 7.99; Ru 2.11 3.65 -7.99; Ru -2.11 3.65 -7.99; Ru -4.22 0.00 -7.99; Ru -4.22 0.00 7.99; Al 2.11 1.22 8.73; Al -2.11 1.22 8.73; Al -2.11 1.22 -8.73; Al 2.11 1.22 -8.73; Al 0.00 -2.44 8.73; Al 0.00 -2.44 -8.73; Al -4.22 -2.44 -8.73; Al -4.22 -2.44 8.73; Ru 0.00 2.43 9.87; Ru 0.00 2.43 -9.87; Ru 2.11 -1.22 9.87; Ru -2.11 -1.22 9.87; Ru -2.11 -1.22 -9.87; Ru 2.11 -1.22 -9.87; Al 0.00 0.00 10.53; Al 0.00 0.00 -10.53; Ru 4.22 2.43 9.87; Ru 4.22 2.43 -9.87; Al 2.11 3.65 10.53; Al 2.11 3.65 -10.53; Al -4.22 0.00 10.53; Al -4.22 0.00 -10.53; Ru 2.11 1.22 11.32; Ru -2.11 1.22 11.32; Ru 2.11 1.22 -11.32; Ru -2.11 1.22 -11.32; Ru 0.00 -2.44 11.32; Ru 0.00 -2.44 -11.32; Ru -4.22 -2.44 11.32; Ru -4.22 -2.44 -11.32; Al 0.00 2.43 12.48; Al 2.11 -1.22 12.48; Al -2.11 -1.22 12.48; Al 6.33 3.65 10.53; Al 6.33 3.65 -10.53; Al 4.22 2.43 12.48"}, "run_times": ["relaxations with the learned potential PET-MAD, which propose the guest's sites, 3 runs (112 to 128 atoms): 44 to 115 s each on 16 vCPUs (AMD EPYC, Intel Xeon).", "r²SCAN relaxation in our DFT code, 12 runs (112 to 128 atoms): 84 to 1,232 s each on 8 vCPUs (AMD EPYC, AMD EPYC 9755, Intel Xeon).", "r²SCAN single point, with a search for lower electronic states, in our DFT code, 3 runs (112 to 128 atoms): 162 to 1,153 s each on 16 vCPUs (AMD EPYC, Intel Xeon Platinum 8375C).", "PBEsol stresses of the perfect crystal, for its lattice, in our DFT code (2 atoms): 5 s on 16 vCPUs (AMD EPYC).", "PBEsol single point, with a search for lower electronic states, in our DFT code, 2 runs (112 to 128 atoms): 103 to 840 s each on 16 vCPUs (Intel Xeon).", "PBEsol single point, with a search for lower electronic states, in our DFT code, 2 runs (112 to 128 atoms): 17 to 33 s each on one H200.", "RPBE stresses of the perfect crystal, for its lattice, in our DFT code (2 atoms): 5 s on 16 vCPUs (AMD EPYC).", "RPBE single point, with a search for lower electronic states, in our DFT code, 2 runs (112 to 128 atoms): 259 to 663 s each on 16 vCPUs (Intel Xeon, Intel Xeon 6975P-C).", "RPBE single point, with a search for lower electronic states, in our DFT code (128 atoms): 21 s on one H100.", "r²SCAN single point, with a search for lower electronic states, in our DFT code, 3 runs (112 atoms): 711 to 1,593 s each on 8 vCPUs (AMD EPYC, Intel Xeon).", "PBEsol single point, with a search for lower electronic states, in our DFT code, 2 runs (112 atoms): 312 to 439 s each on 8 vCPUs (AMD EPYC, AMD EPYC 9755).", "RPBE single point, with a search for lower electronic states, in our DFT code, 2 runs (112 atoms): 220 to 357 s each on 8 vCPUs (AMD EPYC).", "r²SCAN single point, with a search for lower electronic states, in our DFT code (112 atoms): 79 s on one H200.", "RPBE single point, with a search for lower electronic states, in our DFT code (112 atoms): 56 s on one H200."]}